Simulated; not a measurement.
{"series": "dissociative adsorption, as the site's atoms change (reaction: Ge₂H₆(g) → Ge₂H₅* + H*; crystal: Si; face: (001)-2×1; cover of the other sites: none; site: neighbouring atoms of two dimers in one row)", "what_changes": "the site's atoms", "about": "These values are gathered from the members' own records, and the series may have further members that aren't given here. A pair of members is compared in the methods that have both. The methods disagree on it if two put it in opposite orders, each by more than any stated margin, and it's otherwise too close to tell if one is within that margin. Signs are counted likewise. A percentage is null where the mean size is within the margin. Agreement between methods doesn't show that they're right.", "quantities": [{"quantity": "the barrier from the lowest earlier minimum on the surface to the saddle, in eV", "methods_and_checks": ["Plane-wave PAW DFT on slabs in the DFT code, with no zero-point terms. A learned potential proposed the structures, r²SCAN+rVV10 converged them, and any other method is a single point on those. This sort of step missed our check against measurements. Against 3 measured activation energies of hydrides' and HCl's sticking on Si(001) and Ge(001), with zero-point terms added and the lowest of our mechanisms for each, r²SCAN+rVV10 was off by 0.33 eV on average (98% of their mean size), and too low in each. On the same structures the error was 0.26 eV (77%) in HSE06-D3(BJ), 0.21 eV (62%) in rev-vdW-DF2, 0.19 eV (57%) in RPBE. An apparent activation energy of sticking is only a rough measure of the saddle's energy from the gas. RPBE has no dispersion term, so can put a state that dispersion binds, as it does a large adsorbed molecule, far too high. The methods' agreement is therefore also counted without it."], "members": [{"member": "at neighbouring atoms of two dimers in one row (bare Ge and bare Ge)", "note": "Its own record lists a doubt.", "r²SCAN+rVV10": 0.34, "HSE06-D3(BJ)": 0.49, "rev-vdW-DF2": 0.42, "RPBE": 0.45}, {"member": "at neighbouring atoms of two dimers in one row (bare Si and bare Ge)", "note": "Its own record lists a doubt.", "r²SCAN+rVV10": 0.26, "HSE06-D3(BJ)": 0.41, "rev-vdW-DF2": 0.3, "RPBE": 0.27}, {"member": "at neighbouring atoms of two dimers in one row (bare Si and bare Si)", "note": "Its own record lists a doubt.", "r²SCAN+rVV10": 0.19, "HSE06-D3(BJ)": 0.29, "rev-vdW-DF2": 0.2, "RPBE": 0.14}], "agreement": {"margin": 0.03, "all methods but RPBE": {"on_each_member's_sign": {"agree": 3, "disagree": 0}, "on_each_pair's_order": {"agree": 3, "disagree": 0}}, "all methods": {"on_each_member's_sign": {"agree": 3, "disagree": 0}, "on_each_pair's_order": {"agree": 3, "disagree": 0}}, "HSE06-D3(BJ) against r²SCAN+rVV10": {"on_each_member's_sign": {"agree": 3, "disagree": 0}, "on_each_pair's_order": {"agree": 3, "disagree": 0}, "mean_difference": 0.133, "mean_absolute_difference_as_percent_of_the_mean_size": 50.6, "mean_absolute_difference_in_changes_between_members_as_percent_of_their_mean_size": 33.3}, "rev-vdW-DF2 against r²SCAN+rVV10": {"on_each_member's_sign": {"agree": 3, "disagree": 0}, "on_each_pair's_order": {"agree": 3, "disagree": 0}, "mean_difference": 0.0433, "mean_absolute_difference_as_percent_of_the_mean_size": 16.5, "mean_absolute_difference_in_changes_between_members_as_percent_of_their_mean_size": 46.7}, "RPBE against r²SCAN+rVV10": {"on_each_member's_sign": {"agree": 3, "disagree": 0}, "on_each_pair's_order": {"agree": 3, "disagree": 0}, "mean_difference": 0.0233, "mean_absolute_difference_as_percent_of_the_mean_size": 21.5, "mean_absolute_difference_in_changes_between_members_as_percent_of_their_mean_size": 106.7}}}, {"quantity": "the largest rise on the whole way from the reactants to the products, any desorption included, in eV", "methods_and_checks": ["Plane-wave PAW DFT on slabs in the DFT code, with no zero-point terms. A learned potential proposed the structures, r²SCAN+rVV10 converged them, and any other method is a single point on those. This sort of step missed our check against measurements. Against 3 measured activation energies of hydrides' and HCl's sticking on Si(001) and Ge(001), with zero-point terms added and the lowest of our mechanisms for each, r²SCAN+rVV10 was off by 0.33 eV on average (98% of their mean size), and too low in each. On the same structures the error was 0.26 eV (77%) in HSE06-D3(BJ), 0.21 eV (62%) in rev-vdW-DF2, 0.19 eV (57%) in RPBE. An apparent activation energy of sticking is only a rough measure of the saddle's energy from the gas. RPBE has no dispersion term, so can put a state that dispersion binds, as it does a large adsorbed molecule, far too high. The methods' agreement is therefore also counted without it."], "members": [{"member": "at neighbouring atoms of two dimers in one row (bare Ge and bare Ge)", "note": "Its own record lists a doubt.", "r²SCAN+rVV10": 0.34, "HSE06-D3(BJ)": 0.49, "rev-vdW-DF2": 0.42, "RPBE": 0.45}, {"member": "at neighbouring atoms of two dimers in one row (bare Si and bare Ge)", "note": "Its own record lists a doubt.", "r²SCAN+rVV10": 0.26, "HSE06-D3(BJ)": 0.41, "rev-vdW-DF2": 0.3, "RPBE": 0.35}, {"member": "at neighbouring atoms of two dimers in one row (bare Si and bare Si)", "note": "Its own record lists a doubt.", "r²SCAN+rVV10": 0.19, "HSE06-D3(BJ)": 0.29, "rev-vdW-DF2": 0.2, "RPBE": 0.2}], "agreement": {"margin": 0.03, "all methods but RPBE": {"on_each_member's_sign": {"agree": 3, "disagree": 0}, "on_each_pair's_order": {"agree": 3, "disagree": 0}}, "all methods": {"on_each_member's_sign": {"agree": 3, "disagree": 0}, "on_each_pair's_order": {"agree": 3, "disagree": 0}}, "HSE06-D3(BJ) against r²SCAN+rVV10": {"on_each_member's_sign": {"agree": 3, "disagree": 0}, "on_each_pair's_order": {"agree": 3, "disagree": 0}, "mean_difference": 0.133, "mean_absolute_difference_as_percent_of_the_mean_size": 50.6, "mean_absolute_difference_in_changes_between_members_as_percent_of_their_mean_size": 33.3}, "rev-vdW-DF2 against r²SCAN+rVV10": {"on_each_member's_sign": {"agree": 3, "disagree": 0}, "on_each_pair's_order": {"agree": 3, "disagree": 0}, "mean_difference": 0.0433, "mean_absolute_difference_as_percent_of_the_mean_size": 16.5, "mean_absolute_difference_in_changes_between_members_as_percent_of_their_mean_size": 46.7}, "RPBE against r²SCAN+rVV10": {"on_each_member's_sign": {"agree": 3, "disagree": 0}, "on_each_pair's_order": {"agree": 3, "disagree": 0}, "mean_difference": 0.07, "mean_absolute_difference_as_percent_of_the_mean_size": 26.6, "mean_absolute_difference_in_changes_between_members_as_percent_of_their_mean_size": 66.7}}}, {"quantity": "the saddle's energy from the gas, in eV", "methods_and_checks": ["Plane-wave PAW DFT on slabs in the DFT code, with no zero-point terms. A learned potential proposed the structures, r²SCAN+rVV10 converged them, and any other method is a single point on those. This sort of step missed our check against measurements. Against 3 measured activation energies of hydrides' and HCl's sticking on Si(001) and Ge(001), with zero-point terms added and the lowest of our mechanisms for each, r²SCAN+rVV10 was off by 0.33 eV on average (98% of their mean size), and too low in each. On the same structures the error was 0.26 eV (77%) in HSE06-D3(BJ), 0.21 eV (62%) in rev-vdW-DF2, 0.19 eV (57%) in RPBE. An apparent activation energy of sticking is only a rough measure of the saddle's energy from the gas. RPBE has no dispersion term, so can put a state that dispersion binds, as it does a large adsorbed molecule, far too high. The methods' agreement is therefore also counted without it."], "members": [{"member": "at neighbouring atoms of two dimers in one row (bare Ge and bare Ge)", "note": "Its own record lists a doubt.", "r²SCAN+rVV10": -0.36, "HSE06-D3(BJ)": -0.4, "rev-vdW-DF2": -0.26, "RPBE": 0.46}, {"member": "at neighbouring atoms of two dimers in one row (bare Si and bare Ge)", "note": "Its own record lists a doubt.", "r²SCAN+rVV10": -0.44, "HSE06-D3(BJ)": -0.48, "rev-vdW-DF2": -0.35, "RPBE": 0.35}, {"member": "at neighbouring atoms of two dimers in one row (bare Si and bare Si)", "note": "Its own record lists a doubt.", "r²SCAN+rVV10": -0.53, "HSE06-D3(BJ)": -0.63, "rev-vdW-DF2": -0.47, "RPBE": 0.2}], "agreement": {"margin": 0.03, "all methods but RPBE": {"on_each_member's_sign": {"agree": 3, "disagree": 0}, "on_each_pair's_order": {"agree": 3, "disagree": 0}}, "all methods": {"on_each_member's_sign": {"agree": 0, "disagree": 3}, "on_each_pair's_order": {"agree": 3, "disagree": 0}}, "HSE06-D3(BJ) against r²SCAN+rVV10": {"on_each_member's_sign": {"agree": 3, "disagree": 0}, "on_each_pair's_order": {"agree": 3, "disagree": 0}, "mean_difference": -0.06, "mean_absolute_difference_as_percent_of_the_mean_size": 13.5, "mean_absolute_difference_in_changes_between_members_as_percent_of_their_mean_size": 35.3}, "rev-vdW-DF2 against r²SCAN+rVV10": {"on_each_member's_sign": {"agree": 3, "disagree": 0}, "on_each_pair's_order": {"agree": 3, "disagree": 0}, "mean_difference": 0.0833, "mean_absolute_difference_as_percent_of_the_mean_size": 18.8, "mean_absolute_difference_in_changes_between_members_as_percent_of_their_mean_size": 23.5}, "RPBE against r²SCAN+rVV10": {"on_each_member's_sign": {"agree": 0, "disagree": 3}, "on_each_pair's_order": {"agree": 3, "disagree": 0}, "mean_difference": 0.78, "mean_absolute_difference_as_percent_of_the_mean_size": 175.9, "mean_absolute_difference_in_changes_between_members_as_percent_of_their_mean_size": 52.9}}}, {"quantity": "the adsorption energy, in eV", "methods_and_checks": ["Plane-wave PAW DFT on slabs in the DFT code, with no zero-point terms. A learned potential proposed the structures, r²SCAN+rVV10 converged them, and any other method is a single point on those. This sort of step missed our check against measurements. Against 3 measured activation energies of hydrides' and HCl's sticking on Si(001) and Ge(001), with zero-point terms added and the lowest of our mechanisms for each, r²SCAN+rVV10 was off by 0.33 eV on average (98% of their mean size), and too low in each. On the same structures the error was 0.26 eV (77%) in HSE06-D3(BJ), 0.21 eV (62%) in rev-vdW-DF2, 0.19 eV (57%) in RPBE. An apparent activation energy of sticking is only a rough measure of the saddle's energy from the gas. RPBE has no dispersion term, so can put a state that dispersion binds, as it does a large adsorbed molecule, far too high. The methods' agreement is therefore also counted without it."], "members": [{"member": "at neighbouring atoms of two dimers in one row (bare Ge and bare Ge)", "note": "Its own record lists a doubt.", "r²SCAN+rVV10": -0.7, "HSE06-D3(BJ)": -0.89, "rev-vdW-DF2": -0.67, "RPBE": 0.01}, {"member": "at neighbouring atoms of two dimers in one row (bare Si and bare Ge)", "note": "Its own record lists a doubt.", "r²SCAN+rVV10": -0.7, "HSE06-D3(BJ)": -0.89, "rev-vdW-DF2": -0.65, "RPBE": 0.08}, {"member": "at neighbouring atoms of two dimers in one row (bare Si and bare Si)", "note": "Its own record lists a doubt.", "r²SCAN+rVV10": -0.71, "HSE06-D3(BJ)": -0.92, "rev-vdW-DF2": -0.67, "RPBE": 0.07}], "agreement": {"margin": 0.03, "all methods but RPBE": {"on_each_member's_sign": {"agree": 3, "disagree": 0}, "on_each_pair's_order": {"agree": 0, "disagree": 0, "too_close_to_tell": 3}}, "all methods": {"on_each_member's_sign": {"agree": 0, "disagree": 2, "too_close_to_tell": 1}, "on_each_pair's_order": {"agree": 0, "disagree": 0, "too_close_to_tell": 3}}, "HSE06-D3(BJ) against r²SCAN+rVV10": {"on_each_member's_sign": {"agree": 3, "disagree": 0}, "on_each_pair's_order": {"agree": 0, "disagree": 0, "too_close_to_tell": 3}, "mean_difference": -0.197, "mean_absolute_difference_as_percent_of_the_mean_size": 28.0, "mean_absolute_difference_in_changes_between_members_as_percent_of_their_mean_size": null}, "rev-vdW-DF2 against r²SCAN+rVV10": {"on_each_member's_sign": {"agree": 3, "disagree": 0}, "on_each_pair's_order": {"agree": 0, "disagree": 0, "too_close_to_tell": 3}, "mean_difference": 0.04, "mean_absolute_difference_as_percent_of_the_mean_size": 5.7, "mean_absolute_difference_in_changes_between_members_as_percent_of_their_mean_size": null}, "RPBE against r²SCAN+rVV10": {"on_each_member's_sign": {"agree": 0, "disagree": 2, "too_close_to_tell": 1}, "on_each_pair's_order": {"agree": 0, "disagree": 0, "too_close_to_tell": 3}, "mean_difference": 0.757, "mean_absolute_difference_as_percent_of_the_mean_size": 107.6, "mean_absolute_difference_in_changes_between_members_as_percent_of_their_mean_size": null}}}, {"quantity": "the reaction energy, in eV", "methods_and_checks": ["Plane-wave PAW DFT on slabs in the DFT code, with no zero-point terms. A learned potential proposed the structures, r²SCAN+rVV10 converged them, and any other method is a single point on those. This sort of step missed our check against measurements. Against 3 measured activation energies of hydrides' and HCl's sticking on Si(001) and Ge(001), with zero-point terms added and the lowest of our mechanisms for each, r²SCAN+rVV10 was off by 0.33 eV on average (98% of their mean size), and too low in each. On the same structures the error was 0.26 eV (77%) in HSE06-D3(BJ), 0.21 eV (62%) in rev-vdW-DF2, 0.19 eV (57%) in RPBE. An apparent activation energy of sticking is only a rough measure of the saddle's energy from the gas. RPBE has no dispersion term, so can put a state that dispersion binds, as it does a large adsorbed molecule, far too high. The methods' agreement is therefore also counted without it."], "members": [{"member": "at neighbouring atoms of two dimers in one row (bare Ge and bare Ge)", "note": "Its own record lists a doubt. In rev-vdW-DF2 and RPBE another of its products lies lower.", "r²SCAN+rVV10": -2.02, "HSE06-D3(BJ)": -2.12, "rev-vdW-DF2": -1.54, "RPBE": -0.81}, {"member": "at neighbouring atoms of two dimers in one row (bare Si and bare Ge)", "note": "Its own record lists a doubt. In RPBE another of its products lies lower.", "r²SCAN+rVV10": -2.38, "HSE06-D3(BJ)": -2.48, "rev-vdW-DF2": -1.92, "RPBE": -1.17}, {"member": "at neighbouring atoms of two dimers in one row (bare Si and bare Si)", "note": "Its own record lists a doubt. In RPBE another of its products lies lower.", "r²SCAN+rVV10": -2.67, "HSE06-D3(BJ)": -2.74, "rev-vdW-DF2": -2.25, "RPBE": -1.54}], "agreement": {"margin": 0.03, "all methods but RPBE": {"on_each_member's_sign": {"agree": 3, "disagree": 0}, "on_each_pair's_order": {"agree": 3, "disagree": 0}}, "all methods": {"on_each_member's_sign": {"agree": 3, "disagree": 0}, "on_each_pair's_order": {"agree": 3, "disagree": 0}}, "HSE06-D3(BJ) against r²SCAN+rVV10": {"on_each_member's_sign": {"agree": 3, "disagree": 0}, "on_each_pair's_order": {"agree": 3, "disagree": 0}, "mean_difference": -0.09, "mean_absolute_difference_as_percent_of_the_mean_size": 3.8, "mean_absolute_difference_in_changes_between_members_as_percent_of_their_mean_size": 4.6}, "rev-vdW-DF2 against r²SCAN+rVV10": {"on_each_member's_sign": {"agree": 3, "disagree": 0}, "on_each_pair's_order": {"agree": 3, "disagree": 0}, "mean_difference": 0.453, "mean_absolute_difference_as_percent_of_the_mean_size": 19.2, "mean_absolute_difference_in_changes_between_members_as_percent_of_their_mean_size": 9.2}, "RPBE against r²SCAN+rVV10": {"on_each_member's_sign": {"agree": 3, "disagree": 0}, "on_each_pair's_order": {"agree": 3, "disagree": 0}, "mean_difference": 1.18, "mean_absolute_difference_as_percent_of_the_mean_size": 50.2, "mean_absolute_difference_in_changes_between_members_as_percent_of_their_mean_size": 12.3}}}]}